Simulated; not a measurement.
{"formula": "CsScGeCl6", "space_group": "P312", "property": "band gap", "method": {"name": "HSE06, without phonons or spin–orbit coupling, but for the values that name the coupling", "program": "dft"}, "notes": ["HSE06's band edges were sought on its k-mesh, at points where the ground state's bands lie at or near their edges, and where its own levels pointed to a narrower gap. So a place that symmetry doesn't fix is usually taken from those bands, and is only rough.", "Coordinates of k are in the reciprocal axes of the conventional cell."], "values": {"band_gap_eV": 4.37, "gap_type": "direct", "valence_top_at": "near k = (0.33, 0.33, 0.44)", "conduction_bottom_at": "near k = (0.33, 0.33, 0.44)", "least_direct_gap_eV": 4.37, "band_gap_with_spin_orbit_eV": 4.35}, "structure": {"cell": {"a": 6.695, "c": 7.641}, "sites": [["Cs", "1a", 0, 0, 0], ["Sc", "1d", "1/3", "2/3", 0.5], ["Ge", "1f", "2/3", "1/3", 0.5], ["Cl", "6l", 0.0175, 0.3779, 0.3103]], "relaxed_in": "r²SCAN+rVV10", "starting_structure": "a calculated one from the Alexandria database"}, "ground_state": {"method": "r²SCAN+rVV10", "program": "dft", "energy_above_hull_meV_per_atom": 55, "band_gap_eV": 3.43, "magnetic_order": "none"}, "notes_on_the_results": {"notes": ["The conduction bands are as low at a point near k = (0.33, 0.33, 0.17), to within 0.01 eV.", "The gap with spin–orbit coupling is HSE06's, less the 0.02 eV that the coupling takes from the gap in r²SCAN on this structure."], "on_the_method": {"known_error": "In our tests on ten ionic halides to which it gave 4 to 6 eV, HSE06 was 1.1 to 2.6 eV narrower than the measured band gap."}}, "run_times": {"this_property": ["HSE06 single point with band energies (9 atoms, 3×3×3 k-mesh, bands at 6 k-points): 20 s on 16 vCPUs (Intel Xeon).", "r²SCAN single point, 2 runs (9 atoms): 7 s (48 k-points) and 10 s (150 k-points) on 4 vCPUs (Intel Xeon).", "r²SCAN single point with band energies, 2 runs (9 atoms, 48 k-points): 9 s (bands at 21 k-points) and 13 s (bands at 35 k-points) on 4 vCPUs (Intel Xeon).", "r²SCAN+SOC single point with band energies (9 atoms, 48 k-points, with a search for the band edges over many further k-points): 21 s on 16 vCPUs (AMD EPYC).", "Together these used 14 vCPU-minutes.", "Of these, the runs added for a study of the band edges with spin–orbit coupling (methods run: r²SCAN, r²SCAN+SOC) used 8.2 vCPU-minutes.", "A calculation may also rest on runs that weren't added for it."]}}